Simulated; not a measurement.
{"material": "amorphous Si₅₂B₃₄Mg₁₄ oxide", "nominal_atomic_percent": {"B": 12.64, "Mg": 5.2, "O": 62.83, "Si": 19.33}, "how_its_cells_were_made": "The learned potential PET-MAD-S 1.6 cooled 6 melts of about 98 atoms (starting temperature 4000 to 4400 K) at 110 to 120 K/ps, with its pressure corrected to DFT's, to 45% of their starting temperature, and then to 300 K in a few ps. VASP, in r²SCAN+rVV10 without spin, then relaxed each glass's atoms and volume at 0 K. Springs kept the hot anions from pairing. So fast a quench leaves more disorder than a real glass has, and the composition may really crystallise or unmix.", "caution": "Some of these results are doubtful; see the notes after them.", "cells": 6, "density": {"method": "The volume that VASP's r²SCAN+rVV10 gave after the learned potential's quench.", "known_error": "It was 4% from the measured density (root mean square) in 45 oxide glasses and dense films.", "g_per_cm3": 2.29}, "thermal_conductivity": {"method": "Calculated by the harmonic theory of Allen and Feldman, in r²SCAN+rVV10 without spin, by our plane-wave PAW DFT code. That relaxed each cell's atoms again at its volume, to 0.003 eV/Å, and found its force constants by perturbation theory, at 500 eV and Γ. They were interpolated to 4×4×4 wavevectors, with the long-ranged forces of the Born charges. A mode's diffusivity sums its couplings to the others by the heat flux, and we gave that sum's delta function a Gaussian's standard deviation of 1.6 to 1.7 meV, which is four spacings of the lower half of the modes. The modes have Bose–Einstein statistics, and the structure is frozen at every temperature. Anharmonicity, the long free paths of sound waves, any electrons' heat and a film's interfaces are left out.", "known_error": "It usually reads low, and it failed its check on films. For about 55 bulk oxide glasses at room temperature, it gave a median 0.8 of the measured value, and 0.65 to 1.1 for eight in ten. About a quarter of those were measured as diffusivities, which we multiplied by our own heat capacities. For 19 oxide and nitride films the median was 0.8 too, but that range was 0.5 to 1.6, and it predicted the changes between one laboratory's films no better than assuming none. In–Zn and In–Ga–Zn oxides read 0.45 to 0.75, and no oxide of Hf or Zr could be checked. Other temperatures are nearly unchecked, and the cold values can be much lower still, as Si₃N₄'s was at 100 K.", "numerical_tests": "In tests on three to fourteen oxide cells each, other k-points, a higher cutoff or HSE06 moved the value at 300 K by under 2%. Twice the atoms moved Al₂O₃'s by 2%, and SiO₂'s by −1 ± 8%. VASP's force constants, with our own sum, agreed within 3% in two cells.", "cautions": ["Some of these results are doubtful; see the notes after them."], "at_300_k_w_per_m_k": 0.818, "its_standard_error_over_the_cells": 0.01, "by_cell_at_300_k_w_per_m_k": {"1": 0.802, "2": 0.835, "3": 0.805, "4": 0.864, "5": 0.764, "6": 0.84}, "thermal_diffusivity_at_300_k_mm2_per_s": 0.448, "by_temperature_w_per_m_k": {"100 K": 0.416, "150 K": 0.57, "200 K": 0.679, "250 K": 0.759, "300 K": 0.818, "400 K": 0.901, "500 K": 0.955, "600 K": 0.991}, "notes_on_the_results": {"cautions": ["In cells 1 and 2, some interpolated modes away from Γ are imaginary, and are left out."]}}, "minimum_thermal_conductivity": {"method": "Cahill and Pohl's formula, for comparison, with the speeds of sound from Voigt's averages of VASP's r²SCAN+rVV10 elastic constants. For those a learned potential proposed how the ions follow a strain.", "known_error": "For about 75 oxides and nitrides, the value at 300 K was a median 1.0 times the measured one, and 0.7 to 1.6 for eight in ten. Such cells' Young's moduli average about a fifth under the measured ones, so the speeds are probably a tenth low.", "longitudinal_and_transverse_speeds_km_per_s": [5.42, 3.09], "at_300_k_w_per_m_k": 1.0, "at_high_temperature_w_per_m_k": 1.2}, "thermodynamics": {"method": "Our harmonic sums over the same r²SCAN+rVV10 modes of our DFT code, at constant volume.", "known_error": "They weren't checked against measurements. They leave out anharmonicity, expansion, the glass transition and the configurational entropy.", "heat_capacity_j_per_g_k": {"100 K": 0.296, "150 K": 0.454, "200 K": 0.588, "250 K": 0.702, "300 K": 0.798, "400 K": 0.948, "500 K": 1.05, "600 K": 1.13}, "vibrational_entropy_at_300_k_j_per_k_and_mole_of_atoms": 14.2, "zero_point_energy_mev_per_atom": 109.0}, "vibrations": {"method": "Our sums over the same harmonic r²SCAN+rVV10 modes and Allen–Feldman diffusivities of our DFT code, with the cells pooled. A participation ratio is 1 where all atoms share a mode's energy equally.", "known_error": "They weren't checked against measurements. In four cells of various glasses, VASP's wavenumbers agreed within about 5 cm⁻¹ (root mean square). So small a cell describes the lowest band poorly, and overstates a localised mode's participation ratio.", "columns": ["per cent of the modes", "their mean diffusivity in mm²/s", "per cent of the conductivity at 300 K", "their mean participation ratio at Γ", "per cent of the infrared intensity at Γ, by the Born charges of every cell"], "by_wavenumber_per_cm": {"0 to 100": [6.7, 0.79, 20.2, 0.44, 0.1], "100 to 200": [12.0, 0.609, 26.9, 0.43, 0.6], "200 to 300": [11.1, 0.505, 19.1, 0.4, 1.5], "300 to 400": [11.2, 0.413, 14.2, 0.43, 3.2], "400 to 500": [10.0, 0.322, 8.6, 0.43, 6.8], "500 to 600": [7.2, 0.237, 3.8, 0.34, 4.2], "600 to 700": [7.2, 0.21, 2.7, 0.25, 4.0], "700 to 800": [5.6, 0.244, 2.0, 0.29, 3.9], "800 to 900": [4.5, 0.12, 0.6, 0.17, 5.0], "900 to 1000": [4.3, 0.083, 0.3, 0.14, 7.3], "1000 to 1100": [5.8, 0.147, 0.5, 0.14, 19.2], "1100 to 1200": [5.7, 0.21, 0.6, 0.15, 15.5], "1200 to 1300": [2.6, 0.161, 0.2, 0.11, 6.4], "1300 to 1400": [2.6, 0.185, 0.1, 0.09, 10.8], "1400 to 1500": [2.3, 0.195, 0.1, 0.07, 7.8], "1500 to 1600": [0.9, 0.112, 0.0, 0.03, 3.1], "2000 to 2100": [0.1, 0.017, 0.0, 0.02, 0.5]}}, "dielectric_response": {"method": "Perturbation theory in r²SCAN+rVV10 by our DFT code, on a shifted 2×2×2 mesh, with the ions' part from the harmonic modes at Γ. One soft mode can dominate that part in a cell, so these are medians over every cell.", "known_error": "These weren't themselves checked against measurements. In 356 oxide cells both constants were a median 2% above those of a method in VASP, whose static constant erred by about 25% against measured oxides. That one was 1.6 to 1.8 times too high for five of nine films with much La or Zr, and only 0.4 to 0.6 of the four highest measured constants, those of Nb₂O₅, SrTa₂O₆, LaLuO₃ and a bismuth borate.", "electronic_dielectric_constant": 2.27, "static_dielectric_constant": 4.7, "mean_born_charges_e": {"B": 2.2, "Mg": 2.0, "O": -1.6, "Si": 3.24}}, "notes_on_the_results": {"caution": ["In these cells, as last relaxed in r²SCAN+rVV10 by our DFT code, boron has only two neighbours within 2 Å at 2 of 74 sites. The learned potential's fast quench often leaves such atoms, which a real glass needn't have. In r²SCAN+rVV10, cells with them typically have a harmonic mode at 1,800 to 2,100 cm⁻¹, which cells without them lack."]}, "run_times": ["r²SCAN+rVV10 relaxation, perturbation theory with a field and Allen–Feldman sums in our DFT code, 6 runs (97 to 102 atoms): 262 to 427 s each on 16 vCPUs (AMD EPYC)."]}